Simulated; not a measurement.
{"material": "amorphous Al₀.₇Si₀.₃O₁.₆₅ on Ge", "family": "amorphous insulators on silicon, germanium and other cubic channels", "design": {"channel": "Ge", "host": "Al", "guest": "Si", "share": 0.3, "nitrogen": 0}, "what": "one periodic stack of amorphous Al₀.₇Si₀.₃O₁.₆₅ and Ge(001), with two interfaces", "formula": "Al40Ge88O110Si17", "method": "A stack is periodic, with two abrupt interfaces on Ge(001), and has no native oxide, interlayer, hydrogen or fixed charge. The insulator has just enough extra anions to take the electrons of the faces' cut bonds. The insulator was melted and quenched between the faces by the learned potential PET-MAD, with every mass set to 25 u, under restraints that keep the channel whole, its back bonds free of anions, the anions apart and the film unpolarised. Then r²SCAN relaxed it for up to about eight steps at one k-point, with the channel's inner planes held, and lined up the two sides by the potentials at their atoms. The insulator's edges are medians over 6 cells of the glass alone, which PET-MAD quenched and r²SCAN relaxed. They are from PBE0 with 1/ε∞ of exact exchange, in one snapshot of PET-MAD's zero-point and 300 K vibrations. The channel's edges are HSE06's at r²SCAN's lattice, with the valence edge raised as spin–orbit coupling raises r²SCAN's. The code is our DFT code, but for the channel's lattice and spin–orbit shift and the glass's ε∞, which are VASP's.", "check_against_measurements": {"summary": "This method failed its check, against internal photoemission from one group on 12 channels and photoemission from seven groups on silicon. Between channels, a change in the insulator's conduction edge over the channel's valence edge was 0.68 eV off (root mean square), where 0.5 was allowed and predicting no change gives 0.70. A change of insulator was 0.69 eV off for electrons, against 0.64, and 0.87 for holes, against 0.92. Without silica, both were about twice as far off as predicting no change. Against internal photoemission, the conduction edges of insulators other than silica lay 0.5 eV too low on silicon, on average, and 0.5 eV too high on germanium. Barriers for holes were 0.7 eV too high on average, and Al₂O₃'s and HfO₂'s on silicon 0.9 to 2.3 eV too high. Nine of the alloy channels weren't compared, SiGe among them. The channel's gap, which the barrier for electrons subtracts, is unchecked, as are the density, the permittivity and the bonds.", "properties": {}}, "caveats": ["The potential feels no long-range field, and it sets where the ions near the interface end up, and so the interface's dipole. Melting eight pairs again in r²SCAN moved their mean barriers by up to 0.7 eV, and the standard errors leave that out.", "A stack has a gap if r²SCAN gives it over 0.3 eV at its one k-point. The others are averaged in, and the mean is unsound if they are the majority.", "By our own rule, a cell is partly crystallised if its cations' strongest Bragg peak is over half a perfect crystal's. Glassy ones have 0.15 to 0.4 of it, and some lie between.", "The hybrid's gaps of these glasses can miss those of real films by about 2 eV either way. Silica's is 9.9 eV against a measured 8.9 (Afanas'ev and Stesmans, 2000)."], "against_photoemission": "This very pair wasn't compared. In the check's Al₂O₃ on Ge, the insulator's conduction edge over the channel's valence edge is 0.58 eV above one group's measured value, and the barrier for holes is 0.48 eV above what follows from that group's gap of the insulator. This design may miss by another amount.", "this_stack": {"electron_barrier_ev": 3.949, "hole_barrier_ev": 3.297, "r2scan_gap_at_one_k_point_ev": 0.371}, "mean_of_all_stacks": {"electron_barrier_ev": 3.551, "hole_barrier_ev": 3.696, "percent_with_a_gap": 90.0}, "partly_crystallised": false, "strongest_bragg_peak_of_the_cations": 0.219, "mean_atom_of_the_channel_faces": {"bonds_to_insulator_anions": 1.938, "bonds_to_insulator_cations": 0.062, "bonds_along_the_face": 0.0, "share_with_under_four_bonds": 0.062}, "largest_force_left_ev_angstrom": 0.051, "quench_ps": 13.8, "structure_from_learned_potential": {"lattice_angstrom": [[11.361, 0.0, 0.0], [0.0, 11.361, 0.0], [0.0, 0.0, 34.283]], "sites_fractional": [["Ge", 0.9961, 0.0117, 0.3935], ["Ge", 0.2161, 0.2329, 0.4041], ["Ge", 0.994, 0.4881, 0.4126], ["Ge", 0.2974, 0.7682, 0.4203], ["Ge", 0.4831, 0.0065, 0.4081], ["Ge", 0.7742, 0.2749, 0.4299], ["Ge", 0.5179, 0.4943, 0.412], ["Ge", 0.7134, 0.7229, 0.4166], ["Ge", 0.1149, 0.3802, 0.3666], ["Ge", 0.3701, 0.1323, 0.3666], ["Ge", 0.1341, 0.8576, 0.3739], ["Ge", 0.3804, 0.6199, 0.3742], ["Ge", 0.6428, 0.3643, 0.3737], ["Ge", 0.8477, 0.1448, 0.3693], ["Ge", 0.6221, 0.8742, 0.3738], ["Ge", 0.8686, 0.6259, 0.3756], ["Ge", 0.9935, 0.2484, 0.3288], ["Ge", 0.2472, 0.9945, 0.3306], ["Ge", 0.997, 0.7451, 0.3329], ["Ge", 0.2516, 0.5034, 0.3315], ["Ge", 0.5049, 0.2571, 0.3312], ["Ge", 0.7446, 0.997, 0.331], ["Ge", 0.4984, 0.7499, 0.3319], ["Ge", 0.7511, 0.5002, 0.3319], ["Ge", 0.125, 0.125, 0.29], ["Ge", 0.375, 0.375, 0.29], ["Ge", 0.125, 0.625, 0.29], ["Ge", 0.375, 0.875, 0.29], ["Ge", 0.625, 0.125, 0.29], ["Ge", 0.875, 0.375, 0.29], ["Ge", 0.625, 0.625, 0.29], ["Ge", 0.875, 0.875, 0.29], ["Ge", 0.0, 0.0, 0.2485], ["Ge", 0.25, 0.25, 0.2485], ["Ge", 0.0, 0.5, 0.2485], ["Ge", 0.25, 0.75, 0.2485], ["Ge", 0.5, 0.0, 0.2485], ["Ge", 0.75, 0.25, 0.2485], ["Ge", 0.5, 0.5, 0.2485], ["Ge", 0.75, 0.75, 0.2485], ["Ge", 0.125, 0.375, 0.2071], ["Ge", 0.375, 0.125, 0.2071], ["Ge", 0.125, 0.875, 0.2071], ["Ge", 0.375, 0.625, 0.2071], ["Ge", 0.625, 0.375, 0.2071], ["Ge", 0.875, 0.125, 0.2071], ["Ge", 0.625, 0.875, 0.2071], ["Ge", 0.875, 0.625, 0.2071], ["Ge", 0.0, 0.25, 0.1657], ["Ge", 0.25, 0.0, 0.1657], ["Ge", 0.0, 0.75, 0.1657], ["Ge", 0.25, 0.5, 0.1657], ["Ge", 0.5, 0.25, 0.1657], ["Ge", 0.75, 0.0, 0.1657], ["Ge", 0.5, 0.75, 0.1657], ["Ge", 0.75, 0.5, 0.1657], ["Ge", 0.125, 0.125, 0.1243], ["Ge", 0.375, 0.375, 0.1243], ["Ge", 0.125, 0.625, 0.1243], ["Ge", 0.375, 0.875, 0.1243], ["Ge", 0.625, 0.125, 0.1243], ["Ge", 0.875, 0.375, 0.1243], ["Ge", 0.625, 0.625, 0.1243], ["Ge", 0.875, 0.875, 0.1243], ["Ge", 0.0019, 0.0031, 0.0794], ["Ge", 0.2572, 0.2462, 0.0802], ["Ge", 0.0111, 0.4958, 0.0835], ["Ge", 0.2483, 0.7544, 0.0818], ["Ge", 0.5037, 0.0031, 0.081], ["Ge", 0.7531, 0.2469, 0.0804], ["Ge", 0.5081, 0.501, 0.0806], ["Ge", 0.75, 0.7473, 0.0843], ["Ge", 0.1388, 0.3791, 0.039], ["Ge", 0.3909, 0.1322, 0.0355], ["Ge", 0.1339, 0.8827, 0.0377], ["Ge", 0.3852, 0.6393, 0.0424], ["Ge", 0.6459, 0.3832, 0.0375], ["Ge", 0.8719, 0.1231, 0.035], ["Ge", 0.6304, 0.8724, 0.0424], ["Ge", 0.8944, 0.6365, 0.0477], ["Ge", 0.9902, 0.2763, 0.9991], ["Ge", 0.2835, 0.9851, 0.9958], ["Ge", 0.9838, 0.7728, 0.0003], ["Ge", 0.2848, 0.5011, 0.0014], ["Ge", 0.4993, 0.2892, 0.9935], ["Ge", 0.7624, 0.9643, 0.9954], ["Ge", 0.4906, 0.777, 0.9967], ["Ge", 0.8037, 0.502, 0.003], ["Si", 0.0524, 0.5843, 0.4928], ["O", 0.5373, 0.3508, 0.8694], ["Al", 0.2082, 0.153, 0.7813], ["O", 0.3229, 0.7121, 0.8469], ["Si", 0.4284, 0.6336, 0.67], ["O", 0.7005, 0.0303, 0.485], ["O", 0.8937, 0.302, 0.5597], ["Si", 0.5697, 0.0783, 0.4931], ["O", 0.7178, 0.7513, 0.8997], ["O", 0.8733, 0.0904, 0.6833], ["O", 0.4792, 0.3978, 0.5482], ["O", 0.6395, 0.4981, 0.9106], ["Al", 0.7684, 0.0065, 0.6522], ["Al", 0.6573, 0.1829, 0.7833], ["O", 0.2195, 0.0534, 0.9559], ["O", 0.315, 0.4736, 0.8883], ["O", 0.3422, 0.8184, 0.5519], ["Al", 0.3978, 0.962, 0.5593], ["Al", 0.9616, 0.1808, 0.5435], ["Si", 0.5426, 0.0857, 0.6188], ["Al", 0.4328, 0.0338, 0.7907], ["O", 0.8587, 0.5052, 0.7519], ["O", 0.883, 0.2454, 0.7581], ["Al", 0.2916, 0.0637, 0.8665], ["Al", 0.1931, 0.7797, 0.8631], ["Al", 0.9158, 0.7774, 0.6244], ["O", 0.8917, 0.8887, 0.5135], ["O", 0.697, 0.9009, 0.6782], ["Al", 0.9224, 0.154, 0.8011], ["O", 0.7579, 0.6926, 0.5418], ["O", 0.1485, 0.0381, 0.7549], ["Al", 0.0056, 0.6392, 0.9164], ["Al", 0.3604, 0.5619, 0.8433], ["O", 0.4963, 0.1033, 0.6619], ["Al", 0.665, 0.3262, 0.912], ["O", 0.3877, 0.8805, 0.9769], ["O", 0.9136, 0.0328, 0.7668], ["O", 0.6685, 0.9758, 0.9553], ["Al", 0.1258, 0.0741, 0.5899], ["Si", 0.2132, 0.5345, 0.9173], ["O", 0.3617, 0.6654, 0.6252], ["Al", 0.6743, 0.6329, 0.9321], ["O", 0.9707, 0.0358, 0.5669], ["O", 0.298, 0.4798, 0.807], ["O", 0.898, 0.3747, 0.4285], ["O", 0.3966, 0.1751, 0.8821], ["O", 0.4572, 0.8981, 0.8089], ["O", 0.3865, 0.6138, 0.5447], ["Si", 0.8817, 0.5091, 0.843], ["O", 0.9043, 0.3825, 0.8215], ["Al", 0.2925, 0.5113, 0.632], ["O", 0.0468, 0.324, 0.8798], ["Al", 0.3969, 0.3247, 0.9074], ["Al", 0.6924, 0.7533, 0.6735], ["Si", 0.5818, 0.3934, 0.7354], ["O", 0.552, 0.2863, 0.7082], ["Al", 0.6234, 0.8729, 0.9198], ["Al", 0.4198, 0.8386, 0.8527], ["O", 0.7606, 0.8984, 0.573], ["O", 0.1053, 0.0614, 0.638], ["Al", 0.8336, 0.1186, 0.7316], ["O", 0.9563, 0.6099, 0.8191], ["O", 0.4628, 0.441, 0.7555], ["O", 0.5137, 0.0951, 0.4487], ["Si", 0.9656, 0.7499, 0.8118], ["O", 0.0799, 0.1946, 0.8121], ["O", 0.1149, 0.1968, 0.5545], ["Al", 0.1779, 0.1881, 0.9363], ["O", 0.5835, 0.2088, 0.5137], ["O", 0.6115, 0.6104, 0.4306], ["Si", 0.7067, 0.7629, 0.579], ["Al", 0.8286, 0.3802, 0.7774], ["O", 0.156, 0.6547, 0.8947], ["O", 0.0853, 0.8056, 0.8287], ["O", 0.7527, 0.7958, 0.4591], ["Al", 0.5294, 0.1353, 0.7097], ["O", 0.8791, 0.8718, 0.9788], ["O", 0.1484, 0.671, 0.5114], ["O", 0.0931, 0.6493, 0.7228], ["O", 0.9375, 0.1232, 0.8573], ["O", 0.2809, 0.2973, 0.9387], ["O", 0.0362, 0.6817, 0.9647], ["O", 0.8163, 0.3206, 0.9139], ["O", 0.5346, 0.1469, 0.8115], ["Si", 0.0581, 0.2016, 0.8599], ["Al", 0.9687, 0.431, 0.5635], ["O", 0.2828, 0.5752, 0.9561], ["Si", 0.8303, 0.8221, 0.8782], ["Si", 0.2076, 0.5853, 0.708], ["O", 0.2802, 0.4485, 0.5869], ["O", 0.0158, 0.8959, 0.7041], ["Al", 0.8453, 0.0011, 0.4814], ["O", 0.7643, 0.7252, 0.6225], ["Al", 0.0334, 0.9425, 0.7539], ["O", 0.2361, 0.2784, 0.4512], ["O", 0.4942, 0.1909, 0.5866], ["O", 0.97, 0.7947, 0.7655], ["O", 0.7682, 0.1443, 0.8164], ["Al", 0.5333, 0.1943, 0.8595], ["O", 0.5705, 0.7386, 0.9527], ["O", 0.9894, 0.7002, 0.6592], ["Al", 0.4243, 0.7195, 0.5823], ["O", 0.283, 0.2781, 0.7667], ["O", 0.4152, 0.4189, 0.9945], ["O", 0.5304, 0.2973, 0.9414], ["O", 0.6646, 0.4901, 0.7122], ["O", 0.4393, 0.0724, 0.7431], ["O", 0.8991, 0.9284, 0.6353], ["O", 0.4525, 0.4065, 0.4473], ["O", 0.362, 0.2332, 0.5183], ["Al", 0.9597, 0.3816, 0.9185], ["O", 0.8849, 0.4868, 0.6763], ["O", 0.9084, 0.4018, 0.9802], ["O", 0.3025, 0.086, 0.8159], ["O", 0.0212, 0.4726, 0.5191], ["O", 0.9546, 0.9783, 0.4437], ["Al", 0.8293, 0.7422, 0.5006], ["O", 0.9981, 0.5122, 0.6029], ["O", 0.1614, 0.1328, 0.885], ["O", 0.4769, 0.0024, 0.5175], ["O", 0.9332, 0.653, 0.4811], ["O", 0.6794, 0.1144, 0.7372], ["O", 0.6854, 0.0872, 0.6195], ["Si", 0.3549, 0.4732, 0.5482], ["Al", 0.2377, 0.1418, 0.5271], ["Si", 0.3231, 0.4132, 0.7669], ["O", 0.2637, 0.0421, 0.5662], ["O", 0.0371, 0.2404, 0.9511], ["O", 0.7417, 0.521, 0.8366], ["O", 0.1658, 0.5302, 0.6626], ["Al", 0.609, 0.4977, 0.8595], ["Al", 0.0608, 0.0845, 0.4659], ["O", 0.6708, 0.3406, 0.7724], ["Si", 0.9007, 0.9095, 0.5618], ["O", 0.8471, 0.8079, 0.8311], ["O", 0.2443, 0.4731, 0.7323], ["Al", 0.7843, 0.1008, 0.8674], ["O", 0.4844, 0.9686, 0.5997], ["O", 0.9376, 0.129, 0.4948], ["O", 0.4134, 0.4933, 0.6627], ["O", 0.0953, 0.1273, 0.4161], ["O", 0.5069, 0.5882, 0.8423], ["O", 0.1872, 0.0599, 0.489], ["Al", 0.9745, 0.7421, 0.7126], ["O", 0.2778, 0.911, 0.8718], ["O", 0.6619, 0.1746, 0.8867], ["O", 0.8044, 0.6842, 0.705], ["O", 0.7781, 0.9546, 0.8842], ["O", 0.5532, 0.692, 0.6737], ["Si", 0.4874, 0.2552, 0.5455], ["O", 0.9471, 0.772, 0.8978], ["O", 0.5129, 0.8921, 0.8879], ["O", 0.3352, 0.7416, 0.4678], ["O", 0.3216, 0.6714, 0.6997], ["Si", 0.8021, 0.5359, 0.7109], ["Al", 0.2917, 0.7141, 0.5156], ["Al", 0.3437, 0.349, 0.4776], ["O", 0.9185, 0.5262, 0.8893], ["O", 0.3626, 0.9073, 0.4117], ["Al", 0.0051, 0.5449, 0.6514], ["O", 0.087, 0.482, 0.9305], ["O", 0.9734, 0.7991, 0.5778], ["O", 0.2854, 0.4522, 0.5083], ["Al", 0.9989, 0.0031, 0.6674], ["O", 0.5697, 0.7479, 0.5821], ["O", 0.782, 0.6001, 0.965], ["O", 0.0947, 0.5374, 0.4479]]}, "structure_after_r2scan": {"lattice_angstrom": [[11.361, 0.0, 0.0], [0.0, 11.361, 0.0], [0.0, 0.0, 34.283]], "sites_fractional": [["Ge", 0.9949, 0.0082, 0.3943], ["Ge", 0.2135, 0.223, 0.4069], ["Ge", 0.994, 0.4803, 0.4158], ["Ge", 0.2997, 0.7619, 0.4237], ["Ge", 0.4801, 0.001, 0.4117], ["Ge", 0.7742, 0.2738, 0.4358], ["Ge", 0.523, 0.496, 0.4178], ["Ge", 0.7179, 0.7238, 0.4184], ["Ge", 0.1153, 0.374, 0.3692], ["Ge", 0.3693, 0.1266, 0.3688], ["Ge", 0.1359, 0.8568, 0.3741], ["Ge", 0.3823, 0.6164, 0.3755], ["Ge", 0.6406, 0.3624, 0.3748], ["Ge", 0.8451, 0.1463, 0.3713], ["Ge", 0.6221, 0.8743, 0.3757], ["Ge", 0.8721, 0.6223, 0.3778], ["Ge", 0.9922, 0.2462, 0.3301], ["Ge", 0.2476, 0.993, 0.3312], ["Ge", 0.9975, 0.7438, 0.3334], ["Ge", 0.2504, 0.4997, 0.3325], ["Ge", 0.5027, 0.2546, 0.3322], ["Ge", 0.7457, 0.9974, 0.3318], ["Ge", 0.4991, 0.7487, 0.3332], ["Ge", 0.7507, 0.4988, 0.3335], ["Ge", 0.125, 0.125, 0.29], ["Ge", 0.375, 0.375, 0.29], ["Ge", 0.125, 0.625, 0.29], ["Ge", 0.375, 0.875, 0.29], ["Ge", 0.625, 0.125, 0.29], ["Ge", 0.875, 0.375, 0.29], ["Ge", 0.625, 0.625, 0.29], ["Ge", 0.875, 0.875, 0.29], ["Ge", 0.0, 0.0, 0.2485], ["Ge", 0.25, 0.25, 0.2485], ["Ge", 0.0, 0.5, 0.2485], ["Ge", 0.25, 0.75, 0.2485], ["Ge", 0.5, 0.0, 0.2485], ["Ge", 0.75, 0.25, 0.2485], ["Ge", 0.5, 0.5, 0.2485], ["Ge", 0.75, 0.75, 0.2485], ["Ge", 0.125, 0.375, 0.2071], ["Ge", 0.375, 0.125, 0.2071], ["Ge", 0.125, 0.875, 0.2071], ["Ge", 0.375, 0.625, 0.2071], ["Ge", 0.625, 0.375, 0.2071], ["Ge", 0.875, 0.125, 0.2071], ["Ge", 0.625, 0.875, 0.2071], ["Ge", 0.875, 0.625, 0.2071], ["Ge", 0.0, 0.25, 0.1657], ["Ge", 0.25, 0.0, 0.1657], ["Ge", 0.0, 0.75, 0.1657], ["Ge", 0.25, 0.5, 0.1657], ["Ge", 0.5, 0.25, 0.1657], ["Ge", 0.75, 0.0, 0.1657], ["Ge", 0.5, 0.75, 0.1657], ["Ge", 0.75, 0.5, 0.1657], ["Ge", 0.125, 0.125, 0.1243], ["Ge", 0.375, 0.375, 0.1243], ["Ge", 0.125, 0.625, 0.1243], ["Ge", 0.375, 0.875, 0.1243], ["Ge", 0.625, 0.125, 0.1243], ["Ge", 0.875, 0.375, 0.1243], ["Ge", 0.625, 0.625, 0.1243], ["Ge", 0.875, 0.875, 0.1243], ["Ge", 0.998, 0.0028, 0.0805], ["Ge", 0.2538, 0.2477, 0.0815], ["Ge", 0.0073, 0.4969, 0.0849], ["Ge", 0.246, 0.7546, 0.0833], ["Ge", 0.5006, 0.0032, 0.0825], ["Ge", 0.7503, 0.2468, 0.0817], ["Ge", 0.5041, 0.501, 0.0816], ["Ge", 0.7465, 0.7494, 0.0859], ["Ge", 0.1273, 0.3747, 0.0409], ["Ge", 0.3812, 0.126, 0.0378], ["Ge", 0.1235, 0.8751, 0.0397], ["Ge", 0.3763, 0.635, 0.0436], ["Ge", 0.6354, 0.3773, 0.0393], ["Ge", 0.863, 0.1187, 0.0365], ["Ge", 0.6203, 0.8679, 0.0442], ["Ge", 0.8826, 0.6306, 0.0498], ["Ge", 0.9778, 0.2725, 0.0027], ["Ge", 0.2693, 0.9814, 0.0002], ["Ge", 0.9732, 0.7626, 0.0032], ["Ge", 0.2709, 0.4945, 0.0049], ["Ge", 0.4863, 0.2806, 0.9973], ["Ge", 0.7524, 0.9588, 0.9983], ["Ge", 0.4786, 0.7734, 0.9994], ["Ge", 0.7887, 0.4961, 0.0067], ["Si", 0.0499, 0.5644, 0.496], ["O", 0.5193, 0.3406, 0.8732], ["Al", 0.19, 0.1387, 0.7838], ["O", 0.3041, 0.7012, 0.8498], ["Si", 0.4176, 0.619, 0.6724], ["O", 0.6979, 0.0134, 0.4876], ["O", 0.8871, 0.2778, 0.5616], ["Si", 0.5691, 0.0647, 0.4958], ["O", 0.6996, 0.7361, 0.9021], ["O", 0.8656, 0.0701, 0.6852], ["O", 0.4739, 0.3794, 0.5529], ["O", 0.6205, 0.486, 0.9152], ["Al", 0.761, 0.9852, 0.6538], ["Al", 0.6412, 0.1636, 0.7847], ["O", 0.1981, 0.0491, 0.9617], ["O", 0.2984, 0.4626, 0.8912], ["O", 0.3374, 0.8003, 0.5534], ["Al", 0.3926, 0.9443, 0.5601], ["Al", 0.9545, 0.1574, 0.5438], ["Si", 0.5338, 0.0643, 0.6207], ["Al", 0.4166, 0.0204, 0.7934], ["O", 0.8441, 0.4879, 0.7555], ["O", 0.869, 0.224, 0.7612], ["Al", 0.275, 0.0522, 0.8689], ["Al", 0.1756, 0.7694, 0.8659], ["Al", 0.9081, 0.7564, 0.6262], ["O", 0.894, 0.8659, 0.5157], ["O", 0.6912, 0.8817, 0.6812], ["Al", 0.9056, 0.1288, 0.803], ["O", 0.7527, 0.6722, 0.5432], ["O", 0.1313, 0.0224, 0.7583], ["Al", 0.989, 0.6266, 0.9189], ["Al", 0.3438, 0.5517, 0.8461], ["O", 0.4871, 0.083, 0.6639], ["Al", 0.648, 0.316, 0.9158], ["O", 0.3742, 0.8773, 0.982], ["O", 0.897, 0.0102, 0.7686], ["O", 0.6575, 0.9648, 0.9584], ["Al", 0.1206, 0.0553, 0.591], ["Si", 0.1971, 0.5232, 0.92], ["O", 0.3539, 0.6481, 0.6275], ["Al", 0.654, 0.6231, 0.9354], ["O", 0.9666, 0.0153, 0.5695], ["O", 0.288, 0.4627, 0.8107], ["O", 0.8929, 0.3761, 0.4348], ["O", 0.3803, 0.1637, 0.885], ["O", 0.4419, 0.8871, 0.8131], ["O", 0.3789, 0.5944, 0.5486], ["Si", 0.8623, 0.4973, 0.8459], ["O", 0.8798, 0.3691, 0.8255], ["Al", 0.2832, 0.4932, 0.635], ["O", 0.0253, 0.3067, 0.8828], ["Al", 0.38, 0.314, 0.9096], ["Al", 0.6832, 0.7345, 0.6751], ["Si", 0.569, 0.375, 0.7382], ["O", 0.5374, 0.2668, 0.7118], ["Al", 0.6154, 0.8685, 0.9201], ["Al", 0.4033, 0.8263, 0.8563], ["O", 0.7577, 0.8778, 0.5745], ["O", 0.0991, 0.0416, 0.6393], ["Al", 0.8206, 0.0983, 0.7328], ["O", 0.9406, 0.5964, 0.8229], ["O", 0.4514, 0.4217, 0.7598], ["O", 0.5141, 0.0911, 0.4518], ["Si", 0.9493, 0.7356, 0.8138], ["O", 0.0598, 0.1748, 0.8154], ["O", 0.1083, 0.1774, 0.5557], ["Al", 0.1607, 0.1806, 0.9388], ["O", 0.5829, 0.193, 0.518], ["O", 0.6187, 0.6115, 0.4355], ["Si", 0.7009, 0.7433, 0.5802], ["Al", 0.8162, 0.36, 0.7795], ["O", 0.14, 0.6452, 0.8985], ["O", 0.0654, 0.7941, 0.8325], ["O", 0.7655, 0.7968, 0.4615], ["Al", 0.5175, 0.1154, 0.7115], ["O", 0.8712, 0.8671, 0.9842], ["O", 0.1409, 0.6537, 0.5162], ["O", 0.0827, 0.6335, 0.7262], ["O", 0.9179, 0.1034, 0.8615], ["O", 0.2661, 0.288, 0.942], ["O", 0.018, 0.6674, 0.9677], ["O", 0.7975, 0.3117, 0.9221], ["O", 0.5192, 0.1334, 0.8143], ["Si", 0.0376, 0.184, 0.863], ["Al", 0.9622, 0.4063, 0.5657], ["O", 0.2695, 0.5617, 0.9588], ["Si", 0.8112, 0.8047, 0.8799], ["Si", 0.1972, 0.5712, 0.7102], ["O", 0.2739, 0.4275, 0.5906], ["O", 0.006, 0.8764, 0.7057], ["Al", 0.8361, 0.9622, 0.4794], ["O", 0.7563, 0.7062, 0.6244], ["Al", 0.0193, 0.9236, 0.755], ["O", 0.2456, 0.265, 0.4534], ["O", 0.4872, 0.1708, 0.5895], ["O", 0.9568, 0.7768, 0.7676], ["O", 0.7513, 0.1217, 0.8184], ["Al", 0.5167, 0.1848, 0.8617], ["O", 0.5544, 0.7314, 0.956], ["O", 0.9787, 0.6777, 0.6614], ["Al", 0.4179, 0.7029, 0.5846], ["O", 0.2644, 0.2644, 0.7703], ["O", 0.3973, 0.4045, 0.0041], ["O", 0.5127, 0.2881, 0.9453], ["O", 0.6531, 0.4706, 0.7154], ["O", 0.4274, 0.0568, 0.7459], ["O", 0.8913, 0.9069, 0.6376], ["O", 0.4605, 0.4093, 0.4541], ["O", 0.3599, 0.2163, 0.5208], ["Al", 0.9428, 0.3693, 0.9214], ["O", 0.8768, 0.4652, 0.6806], ["O", 0.8977, 0.3997, 0.9857], ["O", 0.2856, 0.0734, 0.8185], ["O", 0.0189, 0.453, 0.5226], ["O", 0.9533, 0.9587, 0.4431], ["Al", 0.8296, 0.7221, 0.5031], ["O", 0.9871, 0.4843, 0.6061], ["O", 0.1442, 0.1201, 0.8883], ["O", 0.4762, 0.9871, 0.5198], ["O", 0.9286, 0.6291, 0.4833], ["O", 0.6668, 0.095, 0.7391], ["O", 0.6764, 0.065, 0.6218], ["Si", 0.3489, 0.4535, 0.552], ["Al", 0.2333, 0.1257, 0.5282], ["Si", 0.3102, 0.3981, 0.7698], ["O", 0.2593, 0.0254, 0.5675], ["O", 0.0215, 0.2358, 0.9547], ["O", 0.7229, 0.5164, 0.8422], ["O", 0.1558, 0.5127, 0.6656], ["Al", 0.5904, 0.4889, 0.864], ["Al", 0.0533, 0.0632, 0.468], ["O", 0.658, 0.3214, 0.7754], ["Si", 0.8986, 0.8888, 0.5634], ["O", 0.83, 0.7939, 0.8332], ["O", 0.2338, 0.4614, 0.7359], ["Al", 0.7634, 0.083, 0.869], ["O", 0.4746, 0.9473, 0.602], ["O", 0.9293, 0.1016, 0.4962], ["O", 0.4015, 0.4779, 0.6671], ["O", 0.0908, 0.1201, 0.4198], ["O", 0.4889, 0.5835, 0.8495], ["O", 0.1814, 0.0424, 0.4907], ["Al", 0.9634, 0.7223, 0.7139], ["O", 0.2604, 0.8998, 0.8757], ["O", 0.6465, 0.1647, 0.8891], ["O", 0.7937, 0.6647, 0.7074], ["O", 0.7528, 0.9367, 0.8873], ["O", 0.5437, 0.6748, 0.6768], ["Si", 0.483, 0.2369, 0.5487], ["O", 0.9269, 0.7595, 0.9014], ["O", 0.4943, 0.8803, 0.8922], ["O", 0.3282, 0.712, 0.47], ["O", 0.311, 0.6578, 0.7022], ["Si", 0.7906, 0.517, 0.7137], ["Al", 0.2857, 0.6929, 0.5183], ["Al", 0.3487, 0.3378, 0.4804], ["O", 0.902, 0.5124, 0.8926], ["O", 0.3691, 0.8998, 0.4243], ["Al", 0.9946, 0.522, 0.6539], ["O", 0.0715, 0.4698, 0.9332], ["O", 0.9696, 0.7786, 0.5806], ["O", 0.2806, 0.4324, 0.512], ["Al", 0.9916, 0.9834, 0.6683], ["O", 0.5641, 0.7283, 0.5841], ["O", 0.7594, 0.5951, 0.9698], ["O", 0.0968, 0.5209, 0.4518]]}, "definitions": "The barrier for holes is the channel's valence edge less the insulator's, and that for electrons is the insulator's conduction edge less the channel's. By our own rule, the glass's valence edge passes over one filled level for every 20 anions, which in oxides usually puts it 0.2 to 0.7 eV under the highest, and with nitrogen can put it further. Its conduction edge passes over up to as many empty levels that are spread over fewer than ten atoms.", "run_times": ["r²SCAN and HSE06 on the channel's crystal in our DFT code (8 atoms): 44 s on 16 vCPUs (Intel Xeon).", "melt, quench and vibrations of the glass with PET-MAD, 6 runs (122 atoms): 1,939 to 2,261 s each on 4 vCPUs (AMD EPYC, Intel Xeon).", "r²SCAN relaxation of the glass in our DFT code, 6 runs (122 atoms): 97 to 336 s each on 16 vCPUs (AMD EPYC, Intel Xeon).", "levels of the glass in our DFT code, once with HSE06 and twice with dielectric-dependent PBE0, 6 runs (122 atoms): 254 to 381 s each on 16 vCPUs (Intel Xeon).", "melt and quench of the insulator on the channel with PET-MAD, 10 runs (255 atoms): 656 to 3,814 s each on 16 vCPUs (AMD EPYC, Intel Xeon).", "r²SCAN relaxation of the stack in our DFT code, 10 runs (255 atoms): 214 to 877 s each on 16 vCPUs (AMD EPYC, Intel Xeon)."]}